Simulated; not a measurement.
{"formula": "YAlS3", "space_group": "R-3", "property": "effective masses", "method": {"name": "r²SCAN without spin–orbit coupling or phonons, as the bare bands' conductivity masses, averaged over each edge's carriers at 300 K", "program": "The DFT code and BoltzTraP2 26.3.1", "known_error": "In our tests against HSE06 with spin–orbit coupling, r²SCAN's mean masses were 8% off for the electrons of 12 semiconductors and 13% off for the holes of nine, which were mostly too light."}, "notes": ["A carrier's mass is the harmonic mean over directions.", "The distance to the next band is the least at one k-point, among the states within 0.1 eV of the edge.", "Coordinates of k are in the reciprocal axes of the conventional cell.", "The remaining notes are on the crystal's structure and ground state.", "The gap in r²SCAN is typically 20 to 30% too narrow, by our tests."], "caution": "The crystal's structure or ground state is in some doubt; see the notes after the results.", "structure": {"cell": {"a": 6.448, "c": 17.597}, "sites": [["Y", "6c", 0, 0, 0.1453], ["Al", "6c", 0, 0, 0.3419], ["S", "18f", 0.0137, 0.3778, 0.9236]], "relaxed_in": "r²SCAN", "starting_structure": "a calculated one from the Alexandria database"}, "values": {"electron_mass_mₑ": 0.94, "electron_masses_by_direction_mₑ": {"in the ab plane": 0.65, "along c": 7.9}, "electron_density_of_states_mass_mₑ": 4.5, "effective_density_of_conduction_states_at_300_K_per_cm3": 2.4e+20, "conduction_bottom_at": "near k = (0.69, −0.32, 0.17)", "distance_to_the_next_conduction_band_eV": 0.35, "hole_mass_mₑ": 0.96, "hole_masses_by_direction_mₑ": {"in the ab plane": 1.7, "along c": 0.51}, "hole_density_of_states_mass_mₑ": 1.9, "effective_density_of_valence_states_at_300_K_per_cm3": 6.5e+19, "valence_top_at": "Γ", "distance_to_the_next_valence_band_eV": 0.11}, "ground_state": {"method": "r²SCAN", "program": "dft", "energy_above_hull_meV_per_atom": 108, "magnetic_order": "none"}, "notes_on_the_results": {"notes": ["The remaining notes are on the crystal's structure and ground state.", "Another structure of this formula, one from Alexandria in space group Ama2, lies 70 meV per atom below the crystal."]}, "run_times": {"this_property": ["r²SCAN single point with band energies, 3 runs (10 atoms, 50 k-points): from 6 s (bands at 15 k-points) to 8 s (bands at 56 k-points) on 4 vCPUs (Intel Xeon), summing to 20 s.", "r²SCAN single point with band energies, 4 runs (10 atoms, 50 k-points): from 4 s (bands at 267 k-points) to 12 s (bands at 320 k-points) on 16 vCPUs, summing to 33 s.", "BoltzTraP2, band interpolation and Boltzmann transport (10 atoms, 5 bands, 582 irreducible k-points): 38 s on 4 vCPUs (AMD EPYC).", "Together these used 13 vCPU-minutes."]}}